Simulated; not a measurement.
{"formula": "Co2TiGe", "space_group": "Fm-3m", "property": "relaxed structure and formation energy", "method": {"name": "r²SCAN", "program": "dft", "known_error": "On magnetic metals in our tests, it missed measured formation enthalpies by 0.08 eV per atom and volumes by 2% on average."}, "notes": ["A learned potential took the relaxation's first steps, and DFT finished it. No distortion of lower symmetry was looked for, except any that an order of spins or orbitals brings, so the crystal may be unstable against one.", "The hull is built from a list of measured and predicted phases of these elements, in the same method. Most of those were relaxed by a learned potential and then loosely by DFT, which in a few left the potential's cell as it was.", "In our tests the cohesive energies of 22 transition metals missed by 0.4 eV per atom on average, and a compound carries its elements' errors in proportion.", "The states at the Fermi level are averaged over about 0.1 eV.", "Our list of phases has no other structure of this formula, so none was compared.", "r²SCAN puts the magnetic metals Cr, Fe and Co too low in energy beside many of their compounds, so one that has been made can seem unstable, most of all where that element is among its competing phases. In our tests, the formation energies of CoSb, Co₂P, Zr₂Co, HfCo₂, FeGe, FeSi and Cr₃Si lay about 0.1 to 0.2 eV per atom above measured ones, but those of Pt's alloys with Cr or Fe (CrPt₃, FePt, FePt₃ and Fe₃Pt) lay about as far below.", "r²SCAN can give a metal moments that are too large, or that the real one lacks, and can choose the wrong order."], "values": {"formation_energy_eV_per_atom": -0.504, "energy_above_hull_meV_per_atom": 0, "cohesive_energy_eV_per_atom": 5.01, "band_gap_eV": 0.0, "states_at_fermi_level_per_eV_per_atom": 0.2, "unenhanced_sommerfeld_coefficient_mJ_per_K2_per_mol_of_atoms": 0.47, "density_g_per_cm3": 8.1, "volume_Å3_per_atom": 12.22, "magnetic_order": "ferromagnetic", "kind_of_order_is_decided_in_this_method": true, "net_moment_μB_per_formula_unit": 2.0, "dimensions_of_bonding": 3, "is_polar": false, "nearest_neighbours_Å": {"Co–Ge": 2.51, "Co–Ti": 2.51}, "neighbours": {"Co": "4 Ti at 2.51 Å, 4 Ge at 2.51 Å and 6 Co at 2.90 Å", "Ti": "8 Co at 2.51 Å and 6 Ge at 2.90 Å", "Ge": "8 Co at 2.51 Å and 6 Ti at 2.90 Å"}, "lowest_mixture_of_other_formulas": [{"formula": "Ti2Co3Ge2", "space_group": "R3m", "share_of_atoms": 0.875, "formation_energy_eV_per_atom": -0.518, "structure_is_by_analogy": true}, {"formula": "Co", "share_of_atoms": 0.125}], "energy_above_that_mixture_meV_per_atom": -50}, "measured": ["The measured enthalpy of formation is −0.615 ± 0.039 eV per atom, at 298 K, by direct synthesis calorimetry, taken here to be of the form with space group Fm-3m (Yin et al., 2013).", "The measured magnetic order is ferromagnetic, at 2 K, by SQUID magnetometry, on a polycrystal (Roy et al., arXiv:1903.10987, 2019).", "The measured net moment is about 1.99 μB per formula unit, at 2 K, by SQUID magnetometry, on a polycrystal (Roy et al., arXiv:1903.10987, 2019).", "The measured Curie temperature is 380 K, by SQUID magnetometry, on a polycrystal (Barth et al., arXiv:0907.3562, 2009).", "A measured enthalpy of formation is usually for about 298 K, and from the elements in their standard states. It includes zero-point motion and the heat that the compound and its elements take up from 0 K, which a calculated formation energy leaves out.", "A real order can be non-collinear, or repeat over a longer distance than any of the few arrangements that are calculated.", "A measured moment includes the orbital part, which a calculation without spin–orbit coupling leaves out.", "Measured: formation enthalpy -237.2 kJ/mol (powder, 298 K, high-temperature direct synthesis calorimetry).", "Measured: formation enthalpy -237 kJ/mol, or -0.615 eV per atom (give or take 0.039, at 298 K, by direct synthesis calorimetry).", "Measured: formation enthalpy -237.2 kJ/mol, or -0.6146 eV/atom (powder, 298 K, high-temperature direct synthesis calorimetry).", "Measured: saturation moment per atom 0.485 μB (L2_1).", "Measured: saturation moment per atom 0.485 μB (L2_1 Heusler, 5 K, SQUID magnetometry)."], "structure": {"cell": {"a": 5.804}, "sites": [["Co", "8c", 0.25, 0.25, 0.25], ["Ti", "4a", 0, 0, 0], ["Ge", "4b", 0.5, 0.5, 0.5]], "relaxed_in": "r²SCAN", "before_relaxation": {"source": "a calculated one from the Materials Project", "space_group": "Fm-3m", "cell": {"a": 5.805}, "sites": [["Co", "8c", 0.25, 0.25, 0.25], ["Ti", "4a", 0, 0, 0], ["Ge", "4b", 0.5, 0.5, 0.5]]}}, "notes_on_the_results": {"notes": ["The formation energy is relative to ferromagnetic fcc Co (lower in r²SCAN than its usual form), ω-Ti (lower in r²SCAN than its usual form) and diamond Ge.", "The relaxed crystal is itself among the listed phases, one from the Materials Project, and the Materials Project or the COD lists a sample in its space group.", "Its electrons could fill whole bands, but these overlap the next by at least 0.88 eV."]}, "run_times": {"relaxation_and_ground_state": ["r²SCAN single point, 11 runs: from 2 s (4 atoms, 1,024 k-points, light settings) to 92 s (8 atoms, 864 k-points, spin-polarised) on 4 vCPUs, summing to 4.0 min.", "r²SCAN relaxation (4 atoms, 9×9×9 k-mesh, spin-polarised, 4 steps): 21 s on 4 vCPUs (Intel Xeon).", "r²SCAN relaxation, 2 runs (spin-polarised): 27 s (4 atoms, 16×16×16 k-mesh, 3 steps) and 50 s (8 atoms, 500 k-points, 6 steps) on 16 vCPUs (AMD EPYC).", "r²SCAN single point with band energies, 2 runs (4 atoms, 16×16×16 k-mesh, spin-polarised): 12 s (bands at 5 k-points) and 37 s (bands at 145 k-points) on 4 vCPUs.", "Together these used 41 vCPU-minutes."]}}